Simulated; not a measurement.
{"formula": "SrBiO3", "space_group": "R-3", "property": "orbital make-up of the electronic states", "method": {"name": "r²SCAN, with Löwdin's projections of the states", "program": "our DFT code", "known_error": "In our tests on 61 crystals, our DFT code and VASP agreed within 0.05 eV on a centre and 1 point on a share nine times in ten, but another choice of orbitals often changes a share by 10 to 60% of itself, and typically moves a centre by 0.1 eV, or by 0.3 for an early metal's d and 0.7 for a metal's p."}, "notes": ["Our DFT code projects the states on free atoms' orbitals, made orthogonal by Löwdin's method, and our own script averages over energy, so counts and shares are approximate.", "A shell's centre is the mean energy of the middle 80% of its filled states, over all its element's atoms, and its marks are the means around their 10% and 90% points. Its count includes its share of the bonds, so a formally empty shell has one too.", "What a shell has below the lowest energy that is counted, as in the 2s bands of N, O and F, is left out, so its count can be short.", "Energies are from the valence-band top, and states are counted down to −12 eV, or −17 for Bi 6s. A shell may have gaps between its marks, so its centre is a mean and needn't be a level. Weight in a distant band can pull a mark far out, and the centre too.", "The shares of the highest filled and the lowest empty state are means over any states that are degenerate with them. Those within 0.3 eV can differ, since a flatter band nearby can outweigh that state.", "The rest of the states lies in shells that aren't named, such as most elements' outer s, or in no orbital, as between the atoms. Most metals' empty p shells aren't projected on, so their neighbours' counts and shares take in part of that weight.", "The empty d shell of Sr is projected on for the shares, and not for the counts.", "The d shell of Sr is wide enough to take in part of the neighbours' states, so its weight in the filled states can be too high.", "These states are calculated without spin–orbit coupling, which would split Bi 6p."], "structure": {"cell": {"a": 6.104, "c": 14.571}, "sites": [["Sr", "6c", 0, 0, 0.2382], ["Bi", "3a", 0, 0, 0], ["Bi", "3b", 0, 0, 0.5], ["O", "18f", 0.0258, 0.4198, 0.7513]], "relaxed_in": "r²SCAN", "starting_structure": "a guess, made by putting other elements into another crystal's structure, and relaxing or resizing it with learned potentials"}, "values": {"filled_shells": {"Bi 6s": {"electrons_per_atom": 1.4, "centre_eV": -8.87, "lower_mark_eV": -10.9, "upper_mark_eV": -1.4}, "Bi 6p": {"electrons_per_atom": 1.2, "centre_eV": -4.54, "lower_mark_eV": -6.0, "upper_mark_eV": -2.9}, "O 2p": {"electrons_per_atom": 5.1, "centre_eV": -2.73, "lower_mark_eV": -5.4, "upper_mark_eV": -1.6}}, "shares_within_0.3_eV_of_the_valence_band_top_percent": {"O 2p": 72, "Bi 6s": 21, "Bi 6p": 2, "Sr 4d": 1, "the rest": 4}, "shares_within_0.3_eV_of_the_conduction_band_bottom_percent": {"O 2p": 47, "Bi 6s": 27, "Bi 6p": 16, "Sr 4d": 2, "the rest": 9}, "shares_of_the_highest_filled_state_percent": {"O 2p": 73, "Bi 6s": 22, "Sr 4d": 1, "Bi 6p": 1, "the rest": 3}, "shares_of_the_lowest_empty_state_percent": {"O 2p": 46, "Bi 6s": 26, "Bi 6p": 17, "Sr 4d": 2, "the rest": 9}}, "ground_state": {"method": "r²SCAN", "program": "our DFT code", "energy_above_hull_meV_per_atom": 23, "magnetic_order": "none"}, "notes_on_the_results": {"notes": ["The remaining notes are on the crystal's structure and ground state.", "The crystal lies 23 meV per atom above another structure of this formula, a measured one (COD 1008815) in space group P2_1/c.", "At its size, the gap in r²SCAN is typically 20 to 40% too narrow, by our tests, and can be under half the real one."]}, "run_times": {"this_property": ["Our DFT code, r²SCAN single point with density of states, 2 runs (10 atoms, 6×6×6 k-mesh, 11×11×11 k-mesh for the density of states): 13 to 14 s each on 16 vCPUs (AMD EPYC).", "Of these, the runs added for the analysis of the shells (methods run: r²SCAN) used 3.7 vCPU-minutes.", "Of these, the runs added for the analysis of the band edges (methods run: r²SCAN) used 3.5 vCPU-minutes.", "A calculation may also rest on runs that weren't added for it."]}}